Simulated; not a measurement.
{"formula": "Ti3TaNi2", "space_group": "P4/mmm", "property": "orbital make-up of the electronic states", "method": {"name": "r²SCAN, with Löwdin's projections of the states", "program": "our DFT code", "known_error": "In our tests on 61 crystals, our DFT code and VASP agreed within 0.05 eV on a centre and 1 point on a share nine times in ten, but another choice of orbitals often changes a share by 10 to 60% of itself, and typically moves a centre by 0.1 eV, or by 0.3 for an early metal's d and 0.7 for a metal's p."}, "notes": ["Our DFT code projects the states on free atoms' orbitals, made orthogonal by Löwdin's method, and our own script averages over energy, so counts and shares are approximate.", "A shell's centre is the mean energy of the middle 80% of its filled states, over all its element's atoms, and its marks are the means around their 10% and 90% points. Its count includes its share of the bonds, so a formally empty shell has one too.", "Energies are from the Fermi level, and states are counted down to −12 eV, or −17 for Ti 3d and Ta 5d. A shell may have gaps between its marks, so its centre is a mean and needn't be a level. Weight in a distant band can pull a mark far out, and the centre too.", "Densities of states are of both spins, and are converged to about 5%, except beside narrow peaks and in dips. Those at the Fermi level are averaged over about 0.1 eV, so beside a steep edge they take in its tail.", "The rest of the states lies in shells that aren't named, such as most elements' outer s, or in no orbital, as between the atoms. Most metals' empty p shells aren't projected on, so their neighbours' counts and shares take in part of that weight.", "These states are calculated without spin–orbit coupling, which would split Ta 5d."], "values": {"filled_shells": {"Ti 3d": {"electrons_per_atom": 2.9, "centre_eV": -2.05, "lower_mark_eV": -4.0, "upper_mark_eV": -0.3}, "Ta 5d": {"electrons_per_atom": 4.1, "centre_eV": -1.97, "lower_mark_eV": -3.7, "upper_mark_eV": -0.6}, "Ni 3d": {"electrons_per_atom": 8.8, "centre_eV": -2.55, "lower_mark_eV": -3.6, "upper_mark_eV": -1.2}}, "states_at_the_fermi_level_per_eV_per_atom": 1.09, "mean_states_per_eV_per_atom_in_ranges_from_the_fermi_level": {"−1.5 to 0 eV": 0.89, "−0.3 to 0 eV": 0.94, "0 to 0.3 eV": 1.19, "0 to 1.5 eV": 1.37}, "shares_at_the_fermi_level_percent": {"Ti 3d": 59, "Ni 3d": 19, "Ta 5d": 8, "the rest": 14}, "states_at_the_fermi_level_per_eV_per_atom_of_its_element": {"Ti 3d": 1.28, "Ta 5d": 0.49, "Ni 3d": 0.63}}, "structure": {"cell": {"a": 2.955, "c": 10.167}, "sites": [["Ti", "1a", 0, 0, 0], ["Ti", "2g", 0, 0, 0.3028], ["Ta", "1d", 0.5, 0.5, 0.5], ["Ni", "2h", 0.5, 0.5, 0.1469]], "relaxed_in": "r²SCAN", "starting_structure": "a calculated one from the Alexandria database"}, "ground_state": {"method": "r²SCAN", "program": "our DFT code", "energy_above_hull_meV_per_atom": 60, "magnetic_order": "none"}, "notes_on_the_results": {"notes": ["Within 1.5 eV of the Fermi level the density of states, per eV and atom and averaged over about 0.1 eV, is highest (1.56) at +0.60 eV. Within 1.5 eV of the Fermi level it is lowest (0.64) at −1.30 eV."]}, "run_times": {"this_property": ["Our DFT code, r²SCAN single point with density of states (6 atoms, 576 k-points, 3,388-point k-mesh for the density of states): 43 s on 4 vCPUs (Intel Xeon)."]}}